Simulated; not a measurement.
{"formula": "KEuP4O12", "space_group": "P2_1/c", "property": "magnetic ordering temperature, exchange couplings and magnons", "method": {"name": "r²SCAN+U (U = 5.4 eV on Eu) linear response, with a classical Monte Carlo", "program": "The DFT code and UppASD 6.0.2", "known_error": "Our tests had too few crystals with such spins to give its error."}, "notes": ["These values belong to the calculated collinear order, which may well not be the real one, and another order would have others.", "The spins are turned slightly, with all the electrons free to relax, and the energy is mapped on E = −Σ J e·e over pairs of unit vectors, so a positive J favours parallel spins.", "The response is on a k-mesh of 24 points, with 732 empty bands and a smearing of 0.05 eV.", "The Curie–Weiss temperature is much rougher than an ordering temperature, and can have the wrong sign where couplings compete.", "With the same couplings, quantum spins S would have mean-field and Curie–Weiss temperatures (S + 1)/S times as large as these classical ones.", "The model leaves out the spins' dipolar energy, which matters where they order at a few kelvin.", "With a U the couplings and magnons may still be too strong. Classical spins order too low, which can hide that in the temperature.", "The remaining notes are on the crystal's structure and ground state.", "r²SCAN puts Eu's filled 4f levels too high, which narrows the gap of a compound of divalent Eu or closes it, and its volume can be 5% too small. It also binds trivalent Eu too weakly, by about 0.6 eV for each Eu atom beyond its usual error, in our test against measurement.", "Beside the open 4f shell of trivalent Ce, Eu or Yb, the gap in r²SCAN usually opens at the 4f levels, and was 4 to 8 times too narrow in our tests on five oxides.", "r²SCAN can choose the wrong magnetic order, or give one to a crystal that really has none."], "caution": "Some of these results are doubtful; see the notes after them.", "values": {"curie_temperature_K": null}, "structure": {"cell": {"a": 10.441, "b": 9.019, "c": 12.782, "beta": 125.74}, "sites": [["K", "4e", 0.2551, 0.0712, 0.045], ["Eu", "4e", 0.3147, 0.7272, 0.8135], ["P", "4e", 0.0175, 0.0231, 0.2664], ["P", "4e", 0.1971, 0.6038, 0.0179], ["P", "4e", 0.3173, 0.1702, 0.3575], ["P", "4e", 0.3843, 0.0958, 0.739], ["O", "4e", 0.0349, 0.5468, 0.8901], ["O", "4e", 0.0596, 0.5878, 0.7044], ["O", "4e", 0.142, 0.5913, 0.3155], ["O", "4e", 0.1469, 0.1535, 0.3298], ["O", "4e", 0.1621, 0.7059, 0.0897], ["O", "4e", 0.2609, 0.0525, 0.5915], ["O", "4e", 0.2728, 0.2083, 0.7491], ["O", "4e", 0.3022, 0.6548, 0.9824], ["O", "4e", 0.3612, 0.0318, 0.3218], ["O", "4e", 0.4214, 0.2381, 0.4875], ["O", "4e", 0.4242, 0.5357, 0.3236], ["O", "4e", 0.4832, 0.6809, 0.7445]], "relaxed_in": "r²SCAN", "starting_structure": "a measured one from the Crystallography Open Database"}, "ground_state": {"method": "r²SCAN", "program": "dft", "energy_above_hull_meV_per_atom": 0, "magnetic_order": "ferromagnetic", "kind_of_order_is_decided_in_this_method": false}, "notes_on_the_results": {"notes": ["None of the figures below is given as a value, since its Eu has the moment of the trivalent ion, whose real orbital moment cancels its spin, so that the real crystal may lack the model's spins on Eu.", "In this calculation it is an insulator. Its spins are Eu 6.00 μB, with what they induce around them.", "The chief couplings in meV, each with the first atom's number of such neighbours: Eu–Eu +0.01 (1 at 5.74 Å), −0.02 (2 at 7.33 Å).", "All of one atom's couplings add up to: Eu −0.01 meV. The model fades them out between 7 and 14 Å, and each sum is of the faded ones, though the chief couplings are given whole. Couplings that aren't listed change these sums markedly.", "Cooled in UppASD, the model ends in another collinear order, 0.04 meV per spin below this order. In that state the Eu–Eu pairs at 7.33 Å that are parallel in this order have a mean cosine of −1.00, and the Eu–Eu pairs at 8.37 Å that are parallel in this order have a mean cosine of −1.00.", "In a classical Monte Carlo (UppASD) the cooled state orders at 0.15 K, against 0.23 K in mean field. That state isn't the collinear order that was calculated. Couplings from small turns may not hold so far from the calculated order, so they suggest only that turning some spins would lower it. The Curie–Weiss temperature is −0.06 K for these classical spins.", "In our tests this response put near neighbours' couplings up to about 4 meV too far in favour of the order that it started from. With couplings as weak as these, that can decide whether the order is stable, and raise its temperature and its magnons' energies and speeds.", "The remaining notes are on the crystal's structure and ground state.", "Its Eu has a moment of about 6 μB, which marks it as trivalent, or nearly so. The real trivalent ion has no moment in its ground state, since its orbital moment, which is left out here, cancels its spin. r²SCAN also puts its one empty majority-spin 4f level at or just above the Fermi level, which closes any real gap or makes it far too narrow.", "The magnetic order is undecided, since the lowest states are too close to rank with confidence."]}, "run_times": {"this_property": ["r²SCAN+U single point (72 atoms, 3×3×3 k-mesh, spin-polarised, light settings): 44 s on 16 vCPUs (Intel Xeon).", "r²SCAN+U single point with exchange couplings (72 atoms, 24 k-points, spin-polarised): 37 min on 32 vCPUs (Intel Xeon).", "UppASD, classical Heisenberg Monte Carlo temperature scan with the model's ground state (4 spins and 90 couplings per cell, supercells of some thousands of spins): 35 s on 16 vCPUs (AMD EPYC).", "Together these used 20 vCPU-hours."]}}